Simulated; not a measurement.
{"formula": "Sc3Al3C2O5", "space_group": "P6_3/mmc", "property": "band gap", "method": {"name": "HSE06, without phonons or spin–orbit coupling, but for the values that name the coupling", "program": "dft", "known_error": "In our tests on 150 semiconductors to which it gave 1 to 4 eV, HSE06 missed the measured gap by 0.3 eV on average, and was up to about 1 eV too narrow in ionic ones."}, "values": {"band_gap_eV": 1.2, "gap_type": "indirect", "valence_top_at": "Γ", "conduction_bottom_at": "M", "least_direct_gap_eV": 2.23, "least_direct_gap_at": "Γ", "band_gap_with_spin_orbit_eV": 1.19}, "structure": {"cell": {"a": 3.253, "c": 31.527}, "sites": [["Sc", "2a", 0, 0, 0], ["Sc", "4f", "1/3", "2/3", 0.1596], ["Al", "2b", 0, 0, 0.25], ["Al", "4f", "1/3", "2/3", 0.5692], ["C", "4f", "1/3", "2/3", 0.0464], ["O", "2c", "1/3", "2/3", 0.25], ["O", "4e", 0, 0, 0.1912], ["O", "4f", "1/3", "2/3", 0.6277]], "relaxed_in": "r²SCAN", "starting_structure": "a calculated one from the Materials Project"}, "ground_state": {"method": "r²SCAN", "program": "dft", "energy_above_hull_meV_per_atom": 20, "band_gap_eV": 0.64, "magnetic_order": "none"}, "notes_on_the_results": {"notes": ["The gap with spin–orbit coupling is HSE06's, less the 0.01 eV that the coupling takes from the gap in r²SCAN on this structure."]}, "run_times": {"this_property": ["HSE06 single point with band energies (26 atoms, 64 k-points, bands at 2 k-points): 45 s on 16 vCPUs (AMD EPYC).", "r²SCAN+SOC single point with band energies (26 atoms, 64 k-points, with a search for the band edges over many further k-points): 19 s on 16 vCPUs (AMD EPYC).", "Together these used 17 vCPU-minutes.", "Of these, the runs added for a study of the band edges with spin–orbit coupling (methods run: r²SCAN+SOC) used 5.1 vCPU-minutes.", "A calculation may also rest on runs that weren't added for it."]}}